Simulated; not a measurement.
{"formula": "MnFeTi2O6", "space_group": "P1", "property": "piezoelectric response", "method": {"name": "PBEsol+U (U = 3.5 eV on Fe and 3.9 eV on Mn), from the Berry phases and stresses of strained cells, the Born charges and the vibrations at Γ, at 0 K, in its magnetic order", "program": "dft", "known_error": "In our tests of r²SCAN on three crystals like wurtzite, d₃₃ was 2 to 20% from the measured one, and a soft crystal's coefficients, or those whose electrons' and atoms' parts largely cancel, can be much further off; none of those tests was in PBEsol+U."}, "notes": ["The coefficients are the independent ones of one domain, in Voigt's notation, with x along a and y in the plane of a and b. e is for a held strain, and d for a free crystal.", "The remaining notes are on the crystal's structure and ground state.", "In our tests on oxides, the gap in r²SCAN with a U missed measured ones by 0.5 eV on average, and was about as often too wide as too narrow.", "r²SCAN+U can choose the wrong magnetic order, or give one to a crystal that really has none."], "values": {"largest_longitudinal_e_C_per_m2": 0.33, "largest_longitudinal_d_pC_per_N": 2.0, "largest_shear_d_pC_per_N": 4.3, "size_of_hydrostatic_d_pC_per_N": 0.7, "largest_longitudinal_g_mV_m_per_N": 9.6, "largest_thickness_coupling_k2_percent": 0.2, "largest_shear_thickness_coupling_k2_percent": 0.6, "largest_clamped_film_e31f_C_per_m2": 0.35, "largest_harvesting_figure_GPa": 0.6, "e_C_per_m2": {"e11": -0.2, "e12": -0.09, "e13": -0.07, "e14": 0.14, "e15": -0.07, "e16": 0.09, "e21": 0.03, "e22": -0.1, "e23": 0.07, "e24": -0.16, "e25": -0.12, "e26": -0.2, "e31": 0.07, "e32": -0.04, "e33": 0.05, "e34": -0.01, "e35": -0.11, "e36": -0.03}, "d_pC_per_N": {"d11": -0.7, "d12": 0.0, "d13": 0.0, "d14": 2.5, "d15": -1.5, "d16": 1.0, "d21": 0.0, "d22": -0.5, "d23": 0.4, "d24": -2.6, "d25": -2.6, "d26": -2.7, "d31": 0.2, "d32": -0.3, "d33": 0.2, "d34": -0.1, "d35": -2.2, "d36": -0.6}}, "structure": {"cell": {"a": 5.11, "b": 5.113, "c": 5.552, "alpha": 91.16, "beta": 116.32, "gamma": 119.55}, "sites": [["Mn", "1a", 0, 0, 0], ["Fe", "1a", 0.4273, 0.7106, 0.1435], ["Ti", "1a", 0.0097, 0.5025, 0.5165], ["Ti", "1a", 0.4249, 0.2094, 0.6349], ["O", "1a", 0.214, 0.791, 0.3441], ["O", "1a", 0.2372, 0.9198, 0.8095], ["O", "1a", 0.4953, 0.5729, 0.8197], ["O", "1a", 0.5533, 0.4065, 0.3481], ["O", "1a", 0.8862, 0.3108, 0.8079], ["O", "1a", 0.9439, 0.1364, 0.3465]], "relaxed_in": "r²SCAN+U (U = 1.7 eV on Mn, 2.5 eV on Fe and 1.4 eV on Ti)", "starting_structure": "a calculated one from the Materials Project"}, "ground_state": {"method": "r²SCAN+U", "program": "dft", "energy_above_hull_meV_per_atom": 0, "magnetic_order": "antiferromagnetic"}, "notes_on_the_results": {"notes": ["Perturbation theory here doesn't take r²SCAN+U with spin, so the crystal was relaxed again in PBEsol+U, with a U of 3.5 eV on Fe and 3.9 eV on Mn. These results are for that crystal, and the structure that is given is the one from which it began. The new cell is 1.1% smaller, and its gap on the k-mesh is 2.03 eV. Part of any difference from a crystal whose values are in another functional is then the functional's.", "Elastic constants, with the atoms free and no field: C₁₁ = 312, C₁₂ = 162, C₁₃ = 113, C₂₂ = 290, C₂₃ = 109, C₃₃ = 239, C₄₄ = 53.3, C₅₅ = 48.8 and C₆₆ = 75.0 GPa, among others.", "The longitudinal e is largest in size along (x, y, z) = (0.77, −0.58, 0.27), at −0.33 C/m². Of that, +0.02 comes from the electrons with the atoms held, and −0.35 from the atoms' shifts, to which the vibration at 188 cm⁻¹ (64% Mn and 18% Fe, by kinetic energy) gives −0.37.", "A plate's most nearly longitudinal thickness vibration has a coupling k² of up to 0.2%, with the plate's normal along (x, y, z) = (0.68, −0.54, 0.49). Along it, the static permittivity with the cell held is 24.2, and the stiffness against stretching is 265 GPa. A shear thickness vibration's k² is up to 0.6%, with the normal along (x, y, z) = (−0.20, 0.73, 0.66).", "In a film that its substrate holds in the plane, the transverse coefficient e₃₁,f, which is the charge on its faces for a stretch in the plane, is up to 0.35 C/m² in size, with the film's normal along (x, y, z) = (0.66, −0.67, 0.33). The harvesting figure e₃₁,f²/ε is up to 0.6 GPa, with the normal along (x, y, z) = (0.34, 0.80, 0.49), where the film's relative permittivity is 23.2.", "In size, the largest longitudinal d is 2.0 pC/N, along (x, y, z) = (0.43, 0.77, 0.46). The largest voltage coefficient g of a plate with electrodes on its faces, which is d over the free crystal's permittivity, both along its normal, is 9.6 mV m/N, along (x, y, z) = (0.42, 0.73, 0.54). The largest shear coefficient of any cut is 4.3 pC/N in size, with the field along (x, y, z) = (−0.17, 0.74, 0.65), and the shear in a plane that contains the field. The hydrostatic coefficient, which is the polarisation that an equal pressure on all sides gives, is 0.7 pC/N in size."]}, "run_times": {"this_property": ["PBEsol+U single point, 4 runs (20 atoms, spin-polarised): from 16 s (24 k-points, light settings) to 2.4 min (48 k-points) on 4 vCPUs (Intel Xeon), summing to 4.5 min.", "PBEsol+U single point (20 atoms, 192 k-points, spin-polarised): 2.3 min on 16 vCPUs (Intel Xeon).", "PBEsol+U search for the lowest filling of the orbitals, 2 runs (20 atoms, 12 k-points, spin-polarised, light settings): 15 to 43 s each on 4 vCPUs (Intel Xeon).", "PBEsol+U relaxation (20 atoms, 48 k-points, spin-polarised, 8 steps): 4.2 min on 16 vCPUs (AMD EPYC).", "PBEsol+U single point with band energies, 3 runs (20 atoms, 192 k-points, spin-polarised): from 1.9 min (bands at 69 k-points) to 1.9 min (bands at 132 k-points) on 16 vCPUs, summing to 5.6 min.", "PBEsol+U DFPT Γ-point phonons, permittivity and Born charges with their ground state (20 atoms, 72 k-points, 288-point k-mesh for the field's response in a reduced basis, spin-polarised): 48 min on 32 vCPUs (Intel Xeon).", "PBEsol+U single point with Berry-phase polarisation, 13 runs (20 atoms, 100 k-points, spin-polarised): 94 s to 4.2 min each on 16 vCPUs, summing to 35 min.", "Together these used 38 vCPU-hours."]}}